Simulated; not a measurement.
{"formula": "AlOF", "space_group": "Pmmn", "property": "one free layer's structure and bands, and the energy to peel it off the crystal", "method": {"name": "r²SCAN+rVV10, with HSE06 for the gap that is marked so", "program": "dft", "known_error": "In our tests its exfoliation energies lay within the wide scatter of measurements for three crystals and 35% under the one measurement for a fourth, the gaps of 11 monolayers were on average a fifth narrower than tunnelling spectra give on a substrate (which itself narrows them), and the ionisation energies of three dichalcogenides were within 0.15 eV of the usual values on a substrate, so that with the narrow gaps their affinities came out 0.4 to 0.6 eV too large, while wide-gap BN's ionisation energy was 1.5 eV too small. Those tests were all without HSE06."}, "notes": ["The layer's values leave out spin–orbit coupling.", "The shortest contact between the crystal's layers is F–F.", "The layer was relaxed with about 14 Å of vacuum between its images, keeping its symmetry, and wasn't tested for distortions or unstable vibrations. Its cell is converged to about 0.3% by its stress, with any steps made between relaxations in fixed cells.", "The space group and the ground state are the bulk crystal's, as are the sizes of the errors in the later notes, though their warnings about the method hold for the layer too.", "The remaining notes are on the crystal's structure and ground state.", "The gap in r²SCAN+rVV10 is typically 20 to 30% too narrow, by our tests."], "caution": "Some of these results are doubtful; see the notes after them.", "values": {"exfoliation_energy_meV_per_Å2": 21.4, "exfoliation_energy_meV_per_atom": 37, "layer_band_gap_eV": 6.82, "layer_gap_is_direct": true, "layer_valence_top_at": "Γ", "layer_conduction_bottom_at": "Γ", "layer_band_gap_hse06_eV": 7.7, "layer_ionisation_energy_eV": 8.23, "layer_electron_affinity_eV": 1.4, "layer_magnetic_order": "none", "layer_thickness_between_outermost_nuclei_Å": 3.98, "layer_strain_when_freed_percent": {"least": -0.4, "greatest": 0.0}, "layer_spacing_in_the_crystal_Å": 5.65, "shortest_contact_between_layers_Å": 2.85}, "structure": {"free_layer": {"layer_group_in_its_standard_setting": "pmmn", "cell": {"a": 2.829, "b": 3.639, "gamma": 90.0}, "columns": ["element", "x", "y", "height_Å"], "atoms": [["Al", 0.75, 0.75, -0.837], ["Al", 0.25, 0.25, 0.837], ["O", 0.75, 0.25, -0.499], ["O", 0.25, 0.75, 0.499], ["F", 0.25, 0.75, -1.991], ["F", 0.75, 0.25, 1.991]], "relaxed_in": "r²SCAN+rVV10"}, "bulk_crystal": {"origin_choice": 2, "cell": {"a": 2.84, "b": 3.638, "c": 5.653}, "sites": [["Al", "2a", 0.25, 0.25, 0.1479], ["O", "2b", 0.25, 0.75, 0.0878], ["F", "2b", 0.25, 0.75, 0.6483]], "relaxed_in": "r²SCAN+rVV10", "starting_structure": "a calculated one from the Alexandria database"}}, "ground_state": {"method": "r²SCAN+rVV10", "program": "dft", "energy_above_hull_meV_per_atom": 73, "magnetic_order": "none"}, "notes_on_the_results": {"notes": ["Where the edges lie is less sure than the gap, since other valleys may come close.", "In HSE06, by the DFT code, at the same positions and without spin–orbit coupling, the layer's gap is 7.70 eV, direct or nearly so. The crystal's gap in HSE06 is 7.72 eV.", "The lowest empty level lies so near the vacuum's that it may be a diffuse state, which spreads out from the layer's faces. Its depth, and so the gap and the affinity, can depend much on the functional.", "The remaining notes are on the crystal's structure and ground state.", "Another structure of this formula, one from the Materials Project in space group Pnma, lies 30 meV per atom below the crystal."]}, "run_times": {"this_property": ["r²SCAN+rVV10 single point, 5 runs (6 atoms): from 3 s (280 k-points) to 11 s (56 k-points, cell with vacuum) on 4 vCPUs, summing to 43 s.", "r²SCAN+rVV10 relaxation in a fixed cell, 4 runs (6 atoms, 56 k-points, cell with vacuum): from 14 s (5 steps) to 22 s (4 steps) on 4 vCPUs (Intel Xeon), summing to 66 s.", "r²SCAN+rVV10 single point with band energies, 2 runs (6 atoms, 56 k-points, cell with vacuum): 7 s (bands at 5 k-points) and 12 s (bands at 93 k-points) on 4 vCPUs (Intel Xeon).", "HSE06 single point with band energies, 2 runs (6 atoms, bands at 1 k-point): 6 s (35 k-points, cell with vacuum) and 8 s (108 k-points) on 16 vCPUs (AMD EPYC).", "Together these used 12 vCPU-minutes."]}}